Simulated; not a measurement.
{"formula": "La2Fe", "space_group": "C2/m", "property": "orbital make-up of the electronic states", "method": {"name": "r²SCAN, with Löwdin's projections of the states", "program": "our DFT code", "known_error": "In our tests on 61 crystals, our DFT code and VASP agreed within 0.05 eV on a centre and 1 point on a share nine times in ten, but another choice of orbitals often changes a share by 10 to 60% of itself, and typically moves a centre by 0.1 eV, or by 0.3 for an early metal's d and 0.7 for a metal's p."}, "notes": ["Our DFT code projects the states on free atoms' orbitals, made orthogonal by Löwdin's method, and our own script averages over energy, so counts and shares are approximate.", "A shell's centre is the mean energy of the middle 80% of its filled states, over all its element's atoms, and its marks are the means around their 10% and 90% points. Its count includes its share of the bonds, so a formally empty shell has one too.", "Energies are from the Fermi level, and states are counted down to −12 eV, or −17 for La 5d. A shell may have gaps between its marks, so its centre is a mean and needn't be a level. Weight in a distant band can pull a mark far out, and the centre too.", "Densities of states are of both spins, and are converged to about 5%, except beside narrow peaks and in dips. Those at the Fermi level are averaged over about 0.1 eV, so beside a steep edge they take in its tail.", "The rest of the states lies in shells that aren't named, such as most elements' outer s, or in no orbital, as between the atoms. Most metals' empty p shells aren't projected on, so their neighbours' counts and shares take in part of that weight.", "The d shell of La is wide enough to take in part of the neighbours' states, so its weight in the filled states and at the Fermi level can be too high.", "The f shell of La is empty in the free atom, so its count is mixed in from other states, and its weight in the filled states and at the Fermi level depends much on the projection.", "The remaining notes are on the crystal's structure and ground state.", "r²SCAN puts the magnetic metals Cr, Fe and Co too low in energy beside many of their compounds, so one that has been made can seem unstable, most of all where that element is among its competing phases.", "r²SCAN can give a metal moments that are too large, or that the real one lacks, and can choose the wrong order."], "caution": "The crystal's structure or ground state is in some doubt; see the notes after the results.", "structure": {"cell": {"a": 13.082, "b": 3.937, "c": 8.948, "beta": 128.96}, "sites": [["La", "4i", 0.0886, 0, 0.382], ["La", "4i", 0.3224, 0, 0.9157], ["Fe", "4i", 0.3973, 0, 0.3438]], "relaxed_in": "r²SCAN", "starting_structure": "a calculated one from the Alexandria database"}, "values": {"filled_shells": {"La 5d": {"electrons_per_atom": 2.4, "centre_eV": -1.24, "lower_mark_eV": -2.8, "upper_mark_eV": -0.2}, "La 4f": {"electrons_per_atom": 0.1, "centre_eV": -0.94, "lower_mark_eV": -2.7, "upper_mark_eV": -0.2}, "Fe 3d": {"electrons_per_atom": 6.7, "centre_eV": -2.27, "lower_mark_eV": -3.5, "upper_mark_eV": -0.6}}, "states_at_the_fermi_level_per_eV_per_atom": 0.95, "mean_states_per_eV_per_atom_in_ranges_from_the_fermi_level": {"−1.5 to 0 eV": 1.31, "−0.3 to 0 eV": 1.02, "0 to 0.3 eV": 0.96, "0 to 1.5 eV": 1.46}, "shares_at_the_fermi_level_percent": {"La 5d": 66, "Fe 3d": 14, "La 4f": 6, "the rest": 14}, "states_at_the_fermi_level_per_eV_per_atom_of_its_element": {"La 5d": 0.94, "La 4f": 0.088, "Fe 3d": 0.39}}, "ground_state": {"method": "r²SCAN", "program": "our DFT code", "energy_above_hull_meV_per_atom": 176, "magnetic_order": "ferromagnetic", "kind_of_order_is_decided_in_this_method": false}, "notes_on_the_results": {"notes": ["Within 1.5 eV of the Fermi level the density of states, per eV and atom and averaged over about 0.1 eV, is highest (1.97) at +1.30 eV. Within 1.5 eV of the Fermi level it is lowest (0.92) at +0.10 eV.", "The remaining notes are on the crystal's structure and ground state.", "The crystal's relaxation began in space group P-1 with 6 atoms in the primitive cell, and ended within 0.03 Å of the higher symmetry of space group C2/m.", "The magnetic order is undecided, since the lowest states are too close to rank with confidence."]}, "run_times": {"this_property": ["Our DFT code, r²SCAN single point with density of states (6 atoms, 300 k-points, 1,800-point k-mesh for the density of states, spin-polarised): 61 s on 16 vCPUs (AMD EPYC)."]}}